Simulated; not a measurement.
{"formula": "C26H32B2N2P2", "space_group": "P-1", "property": "orbital make-up of the electronic states", "method": {"name": "r²SCAN+rVV10, with Löwdin's projections of the states", "program": "our DFT code", "known_error": "In our tests on 61 crystals, our DFT code and VASP agreed within 0.05 eV on a centre and 1 point on a share nine times in ten, but another choice of orbitals often changes a share by 10 to 60% of itself, and typically moves a centre by 0.1 eV, or by 0.3 for an early metal's d and 0.7 for a metal's p."}, "notes": ["Our DFT code projects the states on free atoms' orbitals, made orthogonal by Löwdin's method, and our own script averages over energy, so counts and shares are approximate.", "A shell's centre is the mean energy of the middle 80% of its filled states, over all its element's atoms, and its marks are the means around their 10% and 90% points. Its count includes its share of the bonds, so a formally empty shell has one too.", "What a shell has below the lowest energy that is counted, as in the 2s bands of N, O and F, is left out, so its count can be short.", "Energies are from the valence-band top, and states are counted down to −12 eV. A shell may have gaps between its marks, so its centre is a mean and needn't be a level. Weight in a distant band can pull a mark far out, and the centre too.", "The shares of the highest filled and the lowest empty state are means over any states that are degenerate with them. Those within 0.3 eV can differ, since a flatter band nearby can outweigh that state.", "The rest of the states lies in shells that aren't named, such as most elements' outer s, or in no orbital, as between the atoms.", "The remaining notes are on the crystal's structure and ground state.", "In a crystal of molecules, the gap in r²SCAN+rVV10 was typically 35 to 45% narrower than by G₀W₀ in our tests."], "values": {"filled_shells": {"C 2p": {"electrons_per_atom": 2.9, "centre_eV": -4.21, "lower_mark_eV": -8.8, "upper_mark_eV": -0.6}, "H 1s": {"electrons_per_atom": 0.7, "centre_eV": -4.5, "lower_mark_eV": -8.9, "upper_mark_eV": -1.3}, "B 2p": {"electrons_per_atom": 2.8, "centre_eV": -1.34, "lower_mark_eV": -3.1, "upper_mark_eV": -0.9}, "P 3p": {"electrons_per_atom": 2.5, "centre_eV": -3.85, "lower_mark_eV": -8.4, "upper_mark_eV": -0.9}, "N 2p": {"electrons_per_atom": 3.6, "centre_eV": -2.93, "lower_mark_eV": -8.9, "upper_mark_eV": -0.1}}, "shares_within_0.3_eV_of_the_valence_band_top_percent": {"C 2p": 54, "N 2p": 28, "H 1s": 5, "P 3p": 3, "B 2p": 3, "the rest": 7}, "shares_within_0.3_eV_of_the_conduction_band_bottom_percent": {"C 2p": 76, "N 2p": 12, "P 3p": 3, "H 1s": 2, "the rest": 7}, "shares_of_the_highest_filled_state_percent": {"C 2p": 59, "N 2p": 28, "H 1s": 4, "P 3p": 1, "the rest": 7}, "shares_of_the_lowest_empty_state_percent": {"C 2p": 72, "N 2p": 16, "P 3p": 4, "H 1s": 1, "the rest": 6}}, "structure": {"cell": {"a": 7.459, "b": 9.266, "c": 9.891, "alpha": 85.2, "beta": 68.99, "gamma": 74.14}, "sites": [["C", "2i", 0.0147, 0.4677, 0.2891], ["C", "2i", 0.1059, 0.3126, 0.3277], ["C", "2i", 0.1237, 0.1409, 0.5071], ["C", "2i", 0.2092, 0.9033, 0.8479], ["C", "2i", 0.2146, 0.7915, 0.7606], ["C", "2i", 0.2463, 0.2095, 0.2216], ["C", "2i", 0.2429, 0.8667, 0.9777], ["C", "2i", 0.266, 0.0319, 0.4091], ["C", "2i", 0.2554, 0.6413, 0.8021], ["C", "2i", 0.2868, 0.7178, 0.0186], ["C", "2i", 0.2946, 0.6053, 0.9304], ["C", "2i", 0.3281, 0.0675, 0.2634], ["C", "2i", 0.3896, 0.5144, 0.5116], ["H", "2i", 0.0148, 0.5512, 0.3618], ["H", "2i", 0.096, 0.4934, 0.178], ["H", "2i", 0.0698, 0.118, 0.6222], ["H", "2i", 0.1797, 1.0197, 0.8157], ["H", "2i", 0.1853, 0.8211, 0.6607], ["H", "2i", 0.211, 0.2883, 0.8907], ["H", "2i", 0.2354, 0.9551, 0.0463], ["H", "2i", 0.2905, 0.2408, 0.1086], ["H", "2i", 0.3158, 0.6894, 0.1188], ["H", "2i", 0.329, 0.9223, 0.4445], ["H", "2i", 0.3302, 0.4885, 0.9606], ["H", "2i", 0.3206, 0.2145, 0.6832], ["H", "2i", 0.3294, 0.6255, 0.4751], ["H", "2i", 0.365, 0.4328, 0.4506], ["H", "2i", 0.44, 0.9849, 0.1847], ["H", "2i", 0.4965, 0.2799, 0.7656], ["B", "2i", 0.3278, 0.2965, 0.7694], ["P", "2i", 0.2443, 0.4925, 0.7008], ["N", "2i", 0.0452, 0.2783, 0.4687]], "relaxed_in": "r²SCAN+rVV10", "starting_structure": "a measured one from the Crystallography Open Database"}, "ground_state": {"method": "r²SCAN+rVV10", "program": "our DFT code", "energy_above_hull_meV_per_atom": 213, "magnetic_order": "none"}, "run_times": {"this_property": ["Our DFT code, r²SCAN+rVV10 single point with density of states (64 atoms, 36 k-points, 378-point k-mesh for the density of states): 2.9 min on 16 vCPUs (AMD EPYC)."]}}